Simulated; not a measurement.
{"material": "amorphous SiO₂/largely crystalline HfO₂ with an oxide layer of 75% Gd and 25% Ge", "family": "dipole layers between amorphous silica and largely crystalline hafnia", "design": {"dopant": "Ge", "codopant": "Gd", "share": 75}, "added_cations_1e14_per_cm2": {"Gd": 5.44, "Ge": 1.81}, "method": "Learned potentials made this structure. NEP89 quenched the two films, and PET-MAD relaxed them, and then, with every mass set to 25 u, melted the middle of the stack at 5000 K, held it at 3200 K for 4.5 ps, cooled it to 1400 K in 9 ps and then to 100 K, and relaxed it. r²SCAN in VASP at 420 eV (PAW, Γ point, dipole correction) then relaxed it for up to 12 steps, towards 0.12 eV/Å. Atoms tagged 0 stayed where the potentials put them, and those tagged 2 moved as one body. A threshold shift is the vacuum step of a blank, which is the same stack with a layer of HfO₂, less this stack's. The learned potential is poor for open 4f shells, so it melted Y in place of Gd, and only the DFT relaxation tells the two apart. There Gd is trivalent, with its 4f electrons held in the core, so their levels are left out of the gap. Our DFT code has no PAW file of Eu, Gd or Yb with 4f in the core, so VASP calculated these cells. The undoped ones are our DFT code's.", "check_against_measurements": "This method missed its check: for six elements, differences between mean shifts were 0.32 V off, where 0.25 was allowed and predicting no change gives 0.44. That supports a large change's direction, and not its size. The other quantities are unchecked. Measured with Gd alone, in other stacks: about −0.35 V from a cap of unknown dose, though +0.11 V without the gate's silicon overlayer (Caraveo-Frescas et al., Applied Physics Letters, 2012). No measured shift was compared for Ge.", "limits": "There is no silicon channel, gate metal or fixed charge, and the layer was put at the interface by hand. The potentials have no explicit long-range electrostatics. PET-MAD's energies favour large dipoles more than r²SCAN's do, so it probably exaggerates differences between layers. The slab's free faces can set its gap. The melt's height is fixed by an assumed volume for each oxide, which the added thickness mostly repeats.", "note": "This is one small glass. Its step scatters from glass to glass by 0.6 to 1.2 V, depending on the layer, so only the mean of many is a prediction. A state's shares are of its weight inside VASP's PAW spheres, and another division would give other shares.", "zero_of_the_shifts": "The blank only adds HfO₂ to HfO₂, which should shift nothing, yet its vacuum step lies 0.26 ± 0.05 V from that of the stack with no layer, for an unknown cause. So the zero of these shifts is unsure by about that much, and those from the blank were mostly more negative than the measured ones.", "threshold_shift_of_all_cells_V": {"mean": -0.382, "standard_error": 0.074, "cells": 127, "mean_from_the_stack_with_no_layer": -0.122}, "r2SCAN": {"vacuum_step_hafnia_less_silica_eV": -1.993, "slab_gap_eV": 3.479, "highest_filled_state_shares": {"O": 0.97, "Si": 0.01, "Hf": 0.0, "Ge": 0.0, "Gd": 0.02}, "lowest_empty_state_shares": {"O": 0.15, "Si": 0.0, "Hf": 0.84, "Ge": 0.01, "Gd": 0.01}, "threshold_shift_V": 0.531, "largest_force_left_eV_per_angstrom": 0.188, "dopants": {"Gd": {"effective_coordination_number": 5.0, "oxygen_bond_angstrom": 2.273, "share_of_its_oxygens_on_Si": 0.44, "share_of_its_oxygens_on_Hf": 0.52}, "Ge": {"effective_coordination_number": 4.5, "oxygen_bond_angstrom": 1.809, "share_of_its_oxygens_on_Si": 0.2, "share_of_its_oxygens_on_Hf": 0.6}}, "Si_O_Si_bridges": 43, "oxygens_on_one_Si": 10, "O_O_bonds": 0}, "structure_from_the_learned_potentials": {"cell_angstrom": [10.5, 10.5, 29.0], "elements": "O Si O O O O O O O O O O O Si Si Si O O Si Si O O O O Si Si O Si Si O Si O Si O O O O Si O Si Si O O O Si O O O O O Si O O O O O O O Si O Si O Si O O Si Si Si Si O O O Hf O O Hf Hf O O O O O O O O O O O O Hf O O O Hf O Hf O O O O O O Hf O Hf O O Hf Hf Hf O O Hf O O O Hf Hf O O O O Hf O Hf Hf O Hf O Hf O Hf O O Hf Hf O O O Hf O O O Hf O Ge O O Ge Gd O Gd O O O Gd Gd O O Gd O Gd O O O", "tags": "011001110001000011001101111100011001001110000010100101100001111000110011111211222221112122211112112122211122112122221122112121221122211222111212111111111111111111111", "positions_angstrom": [[9.02, 7.674, 5.95], [8.722, 7.12, 11.886], [3.7, 8.097, 10.537], [6.569, 7.898, 8.56], [5.704, 0.952, 7.602], [3.571, 8.542, 13.299], [3.55, 4.948, 11.404], [2.439, 1.544, 9.879], [7.184, 9.766, 6.012], [5.627, 4.313, 5.384], [6.888, 3.154, 7.269], [3.894, 2.383, 11.849], [9.786, 10.264, 5.91], [10.114, 6.482, 6.288], [3.222, 9.884, 6.23], [6.782, 3.162, 5.641], [7.817, 7.642, 13.171], [10.2, 7.399, 12.483], [4.653, 4.762, 6.65], [9.652, 3.538, 5.925], [5.674, 6.104, 10.24], [1.752, 9.42, 9.544], [3.261, 10.345, 7.782], [5.57, 2.607, 9.66], [5.058, 5.412, 11.571], [2.283, 7.881, 9.68], [1.401, 1.87, 12.396], [1.023, 6.473, 12.193], [9.175, 4.836, 8.547], [6.327, 1.685, 5.15], [5.993, 0.391, 6.078], [7.275, 10.126, 10.041], [4.034, 9.03, 11.828], [0.166, 2.249, 5.783], [3.303, 5.57, 6.225], [2.013, 6.2, 13.387], [5.41, 5.811, 7.616], [2.508, 6.942, 6.642], [5.64, 9.32, 11.902], [5.419, 2.628, 11.27], [7.769, 8.778, 9.269], [2.224, 7.022, 8.235], [3.272, 8.268, 6.15], [9.987, 6.098, 7.88], [8.67, 9.215, 6.441], [1.891, 0.118, 5.609], [8.442, 7.89, 10.485], [4.352, 3.371, 7.486], [6.301, 1.396, 11.797], [10.084, 5.055, 5.478], [0.534, 0.724, 6.313], [9.744, 4.222, 9.899], [1.067, 7.062, 5.931], [0.471, 4.879, 12.018], [8.458, 5.544, 11.759], [8.748, 9.251, 8.062], [8.274, 3.358, 5.069], [9.363, 3.619, 7.508], [5.638, 2.512, 8.075], [3.21, 10.406, 11.69], [6.787, 10.402, 11.557], [5.938, 4.018, 11.845], [9.515, 4.327, 11.484], [4.597, 10.316, 5.51], [0.81, 0.624, 7.942], [6.348, 6.304, 8.816], [2.639, 1.38, 11.505], [3.626, 9.309, 14.739], [2.168, 0.381, 8.832], [7.698, 5.417, 8.811], [5.303, 6.354, 12.834], [1.405, 6.992, 10.7], [10.254, 5.655, 16.754], [8.964, 9.191, 18.063], [7.339, 9.104, 20.205], [2.044, 0.8, 23.498], [2.051, 9.938, 19.793], [0.25, 6.155, 20.067], [3.793, 7.198, 23.93], [3.793, 10.005, 23.871], [7.292, 10.007, 23.878], [7.295, 1.949, 23.929], [3.794, 4.756, 23.876], [8.805, 1.511, 19.103], [0.591, 0.752, 19.361], [3.731, 3.746, 20.261], [9.034, 4.803, 21.922], [3.669, 0.757, 19.824], [9.042, 7.524, 22.115], [9.043, 0.802, 23.501], [5.542, 10.051, 21.917], [0.986, 4.619, 17.911], [2.112, 9.148, 17.994], [5.437, 10.137, 19.844], [0.316, 8.929, 20.329], [2.044, 6.05, 23.503], [8.831, 6.407, 17.986], [5.646, 3.846, 18.432], [9.032, 10.051, 21.917], [0.468, 1.343, 16.572], [7.291, 4.758, 23.884], [5.542, 4.802, 21.922], [5.545, 0.801, 23.502], [7.132, 2.19, 17.108], [5.397, 5.302, 19.698], [6.084, 1.461, 19.395], [3.793, 1.946, 23.928], [0.294, 3.387, 22.403], [0.196, 2.471, 18.31], [1.806, 5.028, 19.788], [2.041, 4.798, 21.92], [5.816, 9.297, 18.037], [3.795, 8.636, 22.4], [2.044, 2.272, 22.111], [5.544, 7.523, 22.117], [2.041, 10.047, 21.915], [2.538, 1.504, 16.092], [9.025, 5.16, 19.79], [0.291, 10.006, 23.868], [0.294, 7.198, 23.928], [5.778, 6.662, 18.111], [3.49, 6.085, 19.253], [0.294, 8.635, 22.399], [7.852, 1.92, 14.685], [7.294, 3.392, 22.406], [9.297, 10.163, 19.77], [7.295, 7.2, 23.931], [3.794, 3.387, 22.402], [0.284, 3.522, 20.194], [7.879, 3.576, 15.786], [0.295, 1.947, 23.928], [9.042, 6.052, 23.506], [5.546, 2.274, 22.117], [7.32, 6.322, 20.064], [7.409, 7.763, 18.562], [5.545, 6.051, 23.506], [9.044, 2.275, 22.115], [0.292, 4.756, 23.874], [3.877, 8.762, 20.176], [4.191, 2.386, 18.753], [0.492, 7.28, 16.13], [2.043, 7.521, 22.113], [7.45, 3.678, 20.257], [7.293, 8.641, 22.403], [4.212, 8.103, 15.719], [8.274, 9.152, 13.997], [7.091, 8.982, 15.261], [2.302, 2.456, 18.015], [7.392, 2.607, 18.808], [0.36, 9.352, 16.504], [4.383, 1.383, 16.991], [9.635, 1.48, 13.517], [6.752, 5.082, 15.404], [9.127, 2.977, 12.189], [9.746, 9.836, 14.568], [2.417, 4.053, 12.998], [6.199, 0.449, 16.069], [2.237, 10.01, 15.312], [2.579, 2.928, 14.876], [5.984, 6.922, 14.648], [8.89, 3.799, 18.065], [3.914, 7.844, 17.896], [9.67, 4.335, 15.409], [4.623, 0.078, 14.681], [8.072, 10.298, 12.612]]}, "structure_after_r2SCAN": {"cell_angstrom": [10.5, 10.5, 29.0], "elements": "O Si O O O O O O O O O O O Si Si Si O O Si Si O O O O Si Si O Si Si O Si O Si O O O O Si O Si Si O O O Si O O O O O Si O O O O O O O Si O Si O Si O O Si Si Si Si O O O Hf O O Hf Hf O O O O O O O O O O O O Hf O O O Hf O Hf O O O O O O Hf O Hf O O Hf Hf Hf O O Hf O O O Hf Hf O O O O Hf O Hf Hf O Hf O Hf O Hf O O Hf Hf O O O Hf O O O Hf O Ge O O Ge Gd O Gd O O O Gd Gd O O Gd O Gd O O O", "tags": "011001110001000011001101111100011001001110000010100101100001111000110011111211222221112122211112112122211122112122221122112121221122211222111212111111111111111111111", "positions_angstrom": [[9.02, 7.674, 5.95], [8.729, 7.138, 11.86], [3.713, 8.084, 10.519], [6.569, 7.898, 8.56], [5.704, 0.952, 7.602], [3.712, 8.655, 13.282], [3.659, 5.001, 11.446], [2.455, 1.567, 9.854], [7.184, 9.766, 6.012], [5.627, 4.313, 5.384], [6.888, 3.154, 7.269], [4.003, 2.42, 11.812], [9.786, 10.264, 5.91], [10.114, 6.482, 6.288], [3.222, 9.884, 6.23], [6.782, 3.162, 5.641], [7.881, 7.676, 13.178], [10.208, 7.463, 12.447], [4.653, 4.762, 6.65], [9.652, 3.538, 5.925], [5.738, 6.142, 10.277], [1.76, 9.43, 9.561], [3.261, 10.345, 7.782], [5.629, 2.601, 9.658], [5.178, 5.429, 11.621], [2.295, 7.884, 9.667], [1.544, 1.882, 12.388], [1.036, 6.536, 12.178], [9.175, 4.836, 8.547], [6.327, 1.685, 5.15], [5.993, 0.391, 6.078], [7.362, 10.163, 10.03], [4.12, 9.037, 11.769], [0.166, 2.249, 5.783], [3.303, 5.57, 6.225], [2.05, 6.332, 13.359], [5.41, 5.811, 7.616], [2.508, 6.942, 6.642], [5.732, 9.279, 11.791], [5.538, 2.635, 11.268], [7.768, 8.786, 9.259], [2.224, 7.022, 8.235], [3.272, 8.268, 6.15], [9.987, 6.098, 7.88], [8.67, 9.215, 6.441], [1.891, 0.118, 5.609], [8.447, 7.893, 10.464], [4.352, 3.371, 7.486], [6.405, 1.392, 11.806], [10.084, 5.055, 5.478], [0.534, 0.724, 6.313], [9.829, 4.287, 9.882], [1.067, 7.062, 5.931], [0.493, 4.939, 12.046], [8.491, 5.562, 11.75], [8.748, 9.251, 8.062], [8.274, 3.358, 5.069], [9.363, 3.619, 7.508], [5.638, 2.512, 8.075], [3.348, 10.442, 11.593], [6.869, 10.388, 11.555], [6.06, 4.026, 11.826], [9.571, 4.372, 11.459], [4.597, 10.316, 5.51], [0.81, 0.624, 7.942], [6.348, 6.304, 8.816], [2.774, 1.417, 11.458], [4.06, 9.458, 14.661], [2.168, 0.381, 8.832], [7.698, 5.417, 8.811], [5.439, 6.316, 12.926], [1.398, 7.01, 10.674], [10.821, 5.915, 16.654], [9.52, 9.572, 17.951], [7.923, 9.484, 20.064], [2.651, 1.218, 23.352], [2.628, 10.424, 19.678], [0.846, 6.529, 19.881], [4.4, 7.616, 23.784], [4.4, 10.423, 23.725], [7.899, 10.425, 23.732], [7.902, 2.367, 23.783], [4.401, 5.174, 23.73], [9.376, 1.902, 19.035], [1.133, 1.194, 19.399], [4.361, 4.098, 20.118], [9.641, 5.22, 21.776], [4.29, 1.157, 19.712], [9.65, 7.942, 21.969], [9.65, 1.22, 23.355], [6.149, 10.468, 21.771], [1.575, 4.912, 17.805], [2.674, 9.678, 17.873], [6.028, 10.519, 19.725], [0.919, 9.338, 20.192], [2.651, 6.468, 23.357], [9.401, 6.775, 17.834], [6.251, 4.191, 18.268], [9.64, 10.469, 21.771], [0.966, 1.632, 16.601], [7.899, 5.176, 23.738], [6.15, 5.22, 21.776], [6.152, 1.219, 23.356], [7.758, 2.48, 16.985], [6.021, 5.645, 19.539], [6.662, 1.834, 19.262], [4.4, 2.364, 23.782], [0.902, 3.805, 22.257], [0.749, 2.837, 18.259], [2.393, 5.385, 19.66], [2.648, 5.216, 21.774], [6.353, 9.652, 17.932], [4.403, 9.054, 22.254], [2.652, 2.69, 21.965], [6.151, 7.941, 21.971], [2.648, 10.465, 21.77], [2.999, 1.758, 16.109], [9.606, 5.572, 19.654], [0.898, 10.424, 23.722], [0.902, 7.616, 23.782], [6.345, 6.999, 17.948], [4.088, 6.428, 19.185], [0.901, 9.053, 22.253], [8.404, 1.935, 14.617], [7.901, 3.81, 22.26], [9.873, 10.545, 19.659], [7.902, 7.618, 23.785], [4.402, 3.805, 22.256], [0.89, 3.92, 20.109], [8.506, 3.692, 15.558], [0.902, 2.365, 23.782], [9.649, 6.47, 23.36], [6.153, 2.692, 21.971], [7.909, 6.727, 19.904], [7.969, 8.135, 18.376], [6.152, 6.469, 23.361], [9.651, 2.693, 21.969], [0.9, 5.174, 23.728], [4.447, 9.184, 20.071], [4.785, 2.744, 18.596], [1.201, 7.528, 16.19], [2.651, 7.939, 21.967], [8.006, 4.1, 20.117], [7.9, 9.059, 22.257], [4.539, 8.237, 15.666], [8.553, 9.117, 14.011], [7.593, 8.943, 15.456], [2.863, 2.758, 17.976], [7.966, 2.99, 18.669], [0.836, 9.615, 16.396], [4.92, 1.674, 16.851], [9.885, 1.325, 13.13], [7.203, 5.044, 15.262], [9.17, 2.987, 12.079], [10.094, 9.798, 14.403], [2.502, 4.161, 13.035], [6.744, 0.632, 15.993], [2.766, 10.338, 15.218], [3.108, 3.157, 14.884], [6.262, 6.896, 14.733], [9.509, 4.18, 17.97], [4.396, 8.2, 17.858], [10.226, 4.645, 15.272], [5.276, 0.012, 14.528], [8.163, 10.233, 12.606]]}, "run_times": ["melt and quench of 2 cells with the learned potential PET-MAD, 64 runs (165 atoms): 3,140 to 6,475 s each on 4 vCPUs (AMD EPYC, Intel Xeon).", "r²SCAN relaxation in VASP, 128 runs (165 atoms): 1,196 to 7,557 s each on 16 vCPUs (AMD EPYC, Intel Xeon).", "HSE06 single point in VASP, 4 runs (165 atoms): 1,632 to 2,377 s each on 16 vCPUs (AMD EPYC)."]}